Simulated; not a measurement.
{"formula": "MgNiMnO(PO4)2", "space_group": "Pnma", "property": "electric field gradients and quadrupole couplings", "method": {"name": "r²SCAN+U (U = 2.4 eV on Ni and 1.7 eV on Mn)", "program": "our DFT code", "known_error": "In our tests on 74 crystals, none a known magnet or with a U, 83 quadrupole couplings lay typically 10% from the measured ones, but small ones can be far off, and in four salts with nearly degenerate d orbitals Fe's Mössbauer splittings were mostly 1.6 to 3 times too large."}, "notes": ["The gradients are for atoms at rest. Vzz is the tensor's principal value of largest size. A coupling is the size of eQVzz/h, for the isotope's tabulated quadrupole moment Q (Stone, IAEA, INDC(NDS)-0833, 2021). A site's number counts its element's sites in the structure's order.", "The gradient at Ni is less sure than the known error says. In our repeats of gradients over 0.3 × 10²¹ V/m² that passed our other checks, our DFT code's and VASP's sizes differed by over a quarter at 17 of 48 sites of Ni and 12 of 44 of Ir, against 4% of all others.", "The gradients are those of the magnetic state, whose order, uneven filling of the orbitals or slight distortion can give a site a gradient or an asymmetry that the structure's symmetry forbids. Where it makes a site's atoms differ, the largest is given. An NQR line leaves out the hyperfine field of that order, which would split it.", "The remaining notes are on the crystal's structure and ground state.", "In our tests on oxides, the gap in r²SCAN with a U missed measured ones by 0.5 eV on average, and was about as often too wide as too narrow.", "r²SCAN+U can choose the wrong magnetic order, or give one to a crystal that really has none."], "caution": "Some of these results are doubtful; see the notes after them.", "structure": {"cell": {"a": 14.07, "b": 6.163, "c": 6.998}, "sites": [["Mg", "4c", 0.2172, 0.25, 0.1085], ["Ni", "4a", 0, 0, 0], ["Mn", "4c", 0.1205, 0.25, 0.6494], ["P", "4c", 0.3032, 0.25, 0.6022], ["P", "4c", 0.4318, 0.25, 0.1317], ["O", "4c", 0.0015, 0.25, 0.5312], ["O", "4c", 0.0615, 0.25, 0.865], ["O", "4c", 0.2284, 0.25, 0.4383], ["O", "4c", 0.2374, 0.25, 0.785], ["O", "4c", 0.4836, 0.25, 0.3213], ["O", "8d", 0.1392, 0.5584, 0.6203], ["O", "8d", 0.1395, 0.5399, 0.1051]], "relaxed_in": "r²SCAN+U (U = 2.4 eV on Ni and 1.7 eV on Mn)", "starting_structure": "a calculated one from the Materials Project"}, "values": {"sites": {"Mg": {"Vzz_1e21_V_per_m2": -1.45, "asymmetry": 0.24, "isotope": "25Mg", "quadrupole_coupling_size_MHz": 6.97, "highest_NQR_line_MHz": 2.07}, "Ni": {"Vzz_1e21_V_per_m2": 3.11, "asymmetry": 0.6, "isotope": "61Ni", "quadrupole_coupling_size_MHz": 12.2, "highest_NQR_line_MHz": 6.45}, "Mn": {"Vzz_1e21_V_per_m2": -5.05, "asymmetry": 0.82, "Vzz_axis": "towards a neighbouring O", "isotope": "55Mn", "quadrupole_coupling_size_MHz": 40.3, "highest_NQR_line_MHz": 11.0}, "P1": {"Vzz_1e21_V_per_m2": 2.75, "asymmetry": 0.92}, "P2": {"Vzz_1e21_V_per_m2": 1.76, "asymmetry": 0.45}, "O1": {"Vzz_1e21_V_per_m2": 11.4, "asymmetry": 0.08, "isotope": "17O", "quadrupole_coupling_size_MHz": 7.08, "highest_NQR_line_MHz": 2.12}, "O2": {"Vzz_1e21_V_per_m2": 9.37, "asymmetry": 0.99, "isotope": "17O", "quadrupole_coupling_size_MHz": 5.8, "highest_NQR_line_MHz": 1.54}, "O3": {"Vzz_1e21_V_per_m2": -9.66, "asymmetry": 0.73, "isotope": "17O", "quadrupole_coupling_size_MHz": 5.98, "highest_NQR_line_MHz": 1.66}, "O4": {"Vzz_1e21_V_per_m2": -10.2, "asymmetry": 0.36, "isotope": "17O", "quadrupole_coupling_size_MHz": 6.3, "highest_NQR_line_MHz": 1.84}, "O5": {"Vzz_1e21_V_per_m2": 8.13, "asymmetry": 0.97, "isotope": "17O", "quadrupole_coupling_size_MHz": 5.03, "highest_NQR_line_MHz": 1.34}, "O6": {"Vzz_1e21_V_per_m2": 9.28, "asymmetry": 0.97, "isotope": "17O", "quadrupole_coupling_size_MHz": 5.74, "highest_NQR_line_MHz": 1.53}, "O7": {"Vzz_1e21_V_per_m2": 8.38, "asymmetry": 0.68, "isotope": "17O", "quadrupole_coupling_size_MHz": 5.19, "highest_NQR_line_MHz": 1.45}}}, "ground_state": {"method": "r²SCAN+U", "program": "our DFT code", "energy_above_hull_meV_per_atom": 55, "magnetic_order": "ferrimagnetic", "kind_of_order_is_decided_in_this_method": false}, "notes_on_the_results": {"notes": ["By Löwdin's projections, Mn's d orbitals hold 4.97 electrons, and dxy + dx²−y² − (dxz + dyz)/2 − dz² is −0.23, with z along the axis of Vzz. These counts move charge from anions to cations, so they compare only between sites with like neighbours, and to about 0.03 electron. A positive imbalance makes Vzz more positive, but uneven p orbitals, which aren't counted, often outweigh it.", "Where the asymmetry is near 1, Vzz's sign and axis say little.", "The remaining notes are on the crystal's structure and ground state.", "The magnetic order is undecided, since the lowest states are too close to rank with confidence.", "The gap depends on the order: in r²SCAN+U and on the same k-points, another state, with opposed spins and no net moment, has a gap that is 0.19 eV wider."]}, "run_times": {"this_property": ["Our DFT code, r²SCAN+U single point with electric field gradients (56 atoms, 64 k-points, spin-polarised): 3.0 min on 16 vCPUs (Intel Xeon).", "Our DFT code, r²SCAN+U single point (56 atoms, 64 k-points, spin-polarised): 4.2 min on 16 vCPUs (Intel Xeon).", "Together these used 1.9 vCPU-hours."]}}